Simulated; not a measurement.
{"formula": "Na2FeN2", "space_group": "Ibam", "property": "Bader charges", "method": {"name": "r²SCAN, with Bader's analysis of the density", "program": "our DFT code", "known_error": "In our tests on over 100 crystals, our DFT code's and VASP's mean charges of an element differed by 0.01 e in the median, and by about 0.3 e at most, in perchlorates, where our DFT code's match a calculation with all the electrons."}, "notes": ["A Bader charge is not an oxidation state: in a salt it's usually smaller, and in an alloy it also counts how the atoms share the space.", "Our own script averages the atoms' charges, and gives any maximum of the density on a bond between two like atoms of a non-metal or metalloid to those atoms.", "Electrons between the atoms, as in an electride, count as an atom's unless the density has a maximum there.", "The remaining notes are on the crystal's structure and ground state.", "r²SCAN can give a metal moments that are too large, or that the real one lacks, and can choose the wrong order."], "caution": "The crystal's structure or ground state is in some doubt; see the notes after the results.", "values": {"mean_charges_e": {"Na": 0.84, "Fe": 1.24, "N": -1.46}, "mean_basin_volumes_Å3": {"Na": 8.8, "Fe": 10.0, "N": 18.5}}, "structure": {"cell": {"a": 5.753, "b": 9.131, "c": 4.918}, "sites": [["Na", "8j", 0.1183, 0.3458, 0], ["Fe", "4a", 0, 0, 0.25], ["N", "8j", 0.198, 0.0876, 0]], "relaxed_in": "r²SCAN", "starting_structure": "a calculated one, made by putting other elements into a structure from the Materials Project or the Crystallography Open Database and relaxing it with the learned potential PET-OMat"}, "ground_state": {"method": "r²SCAN", "program": "our DFT code", "energy_above_hull_meV_per_atom": 0, "magnetic_order": "antiferromagnetic"}, "notes_on_the_results": {"notes": ["The remaining notes are on the crystal's structure and ground state.", "The ground state's bands, in r²SCAN, touch or overlap only slightly, and that functional can close a real gap."]}, "run_times": {"this_property": ["Our DFT code, r²SCAN single point with Bader charges (20 atoms, 480 k-points, spin-polarised): 69 s on 16 vCPUs (AMD EPYC)."]}}